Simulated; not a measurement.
{"formula": "In5Ga4Bi2", "space_group": "C2/m", "property": "Bader charges", "method": {"name": "r²SCAN, with Bader's analysis of the density", "program": "our DFT code", "known_error": "In our tests on over 100 crystals, our DFT code's and VASP's mean charges of an element differed by 0.01 e in the median, and by about 0.3 e at most, in perchlorates, where our DFT code's match a calculation with all the electrons."}, "notes": ["Sites are numbered by element in the order of the structure's list, and are given only where an element's atoms differ by 0.05 e or more.", "A Bader charge is not an oxidation state: in a salt it's usually smaller, and in an alloy it also counts how the atoms share the space.", "Our own script averages the atoms' charges, and gives any maximum of the density on a bond between two like atoms of a non-metal or metalloid to those atoms.", "Electrons between the atoms, as in an electride, count as an atom's unless the density has a maximum there.", "The values leave out spin–orbit coupling."], "caution": "The crystal's structure or ground state is in some doubt; see the notes after the results.", "values": {"mean_charges_e": {"In": 0.21, "Ga": -0.11, "Bi": -0.31}, "charges_of_unlike_sites_e": {"In1": 0.2, "In2": 0.25, "In3": 0.18}, "mean_basin_volumes_Å3": {"In": 26.6, "Ga": 21.4, "Bi": 34.9}}, "structure": {"cell": {"a": 24.545, "b": 4.409, "c": 5.334, "beta": 92.28}, "sites": [["In", "2a", 0, 0, 0], ["In", "4i", 0.3118, 0, 0.5659], ["In", "4i", 0.3951, 0, 0.0159], ["Ga", "4i", 0.0833, 0, 0.6214], ["Ga", "4i", 0.4516, 0, 0.5758], ["Bi", "4i", 0.1973, 0, 0.8534]], "relaxed_in": "r²SCAN", "starting_structure": "a calculated one from the Alexandria database"}, "ground_state": {"method": "r²SCAN", "program": "our DFT code", "energy_above_hull_meV_per_atom": 101, "magnetic_order": "none"}, "notes_on_the_results": {"notes": ["The remaining notes are on the crystal's structure and ground state.", "The crystal's relaxation moved far from the starting structure.", "Started from a learned potential's guess instead, DFT relaxes the crystal into another form, with space group C2/m and 25.96 Å³ per atom, which is 7 meV per atom lower, and which the energy above the hull doesn't count."]}, "run_times": {"this_property": ["Our DFT code, r²SCAN single point with Bader charges (11 atoms, 405 k-points): 16 s on 16 vCPUs (AMD EPYC)."]}}